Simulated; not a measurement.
{"formula": "Ba4AgN", "space_group": "P2_1/c", "property": "plasma frequency and Fermi velocity", "method": {"name": "r²SCAN", "program": "The DFT code and BoltzTraP2 26.3.1", "known_error": "In our tests on 28 metals, its plasma frequencies missed the measured ones by 13% in the median and were mostly too high, most of all in the magnets Fe and FeSn, at 1.7 and 2.6 times the measured."}, "notes": ["BoltzTraP2 interpolated the bands from 9251 irreducible k-points. The sums over the Fermi surface are at 300 K, without spin–orbit coupling. The plasma frequency is Drude's, unscreened. All electrons are taken to have one mean free path λ, which isn't calculated. Correlations that make electrons heavier are left out."], "structure": {"cell": {"a": 6.821, "b": 11.957, "c": 14.016, "beta": 113.93}, "sites": [["Ba", "4e", -0.0186, 0.243, 0.4188], ["Ba", "4e", 0.261, 0.5756, 0.8588], ["Ba", "4e", 0.2702, 0.5887, 0.3736], ["Ba", "4e", 0.3134, 0.2406, 0.7485], ["Ag", "4e", 0.1989, 0.016, 0.0922], ["N", "4e", 0.0632, 0.7447, 0.7673]], "relaxed_in": "r²SCAN", "starting_structure": "a calculated one from the Alexandria database"}, "values": {"plasma_frequency_eV": 0.97, "rms_fermi_velocity_1e5_m_per_s": 1.77, "resistivity_times_mean_free_path_1e-16_ohm_m2": 98.7, "lowest_plasma_frequency_eV": 0.84, "highest_plasma_frequency_eV": 1.04, "resistivity_times_mean_free_path_along_best_axis_1e-16_ohm_m2": 86.0, "resistivity_times_mean_free_path_along_worst_axis_1e-16_ohm_m2": 131}, "ground_state": {"method": "r²SCAN", "program": "dft", "energy_above_hull_meV_per_atom": 44, "magnetic_order": "none"}, "notes_on_the_results": {"notes": ["The plasma frequency is 1.04 eV along b, 1.02 at 28° from the normal to the bc plane and 0.84 at 7° from [10−1], with a root mean square of 0.97. On their own k-mesh, these sums have 0.50 states per eV and atom at the Fermi level.", "The resistivity times λ is 86.0 × 10⁻¹⁶ Ω m² along b, 89.9 at 26° from the normal to the bc plane and 131 at 6° from [10−1], with a harmonic mean of 98.7."]}, "run_times": {"this_property": ["r²SCAN single point with band energies, 26 runs (24 atoms, 54 k-points): from 32 s (bands at 73 k-points) to 12 min (bands at 925 k-points) on 16 vCPUs, summing to 1.9 h.", "BoltzTraP2, band interpolation and Boltzmann transport, 5 runs (24 atoms): from 2 s (12 bands, 26 irreducible k-points) to 7 s (12 bands, 1,188 irreducible k-points) on 4 vCPUs, summing to 17 s.", "BoltzTraP2, band interpolation and Boltzmann transport, 2 runs (24 atoms, 12 bands): 30 s (3,247 irreducible k-points) and 3.8 min (9,251 irreducible k-points) on 32 vCPUs (AMD EPYC).", "Together these used 32 vCPU-hours."]}}